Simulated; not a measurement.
{"formula": "CdZnSi2As4", "space_group": "I-4", "property": "surface energy and band edges", "of": {"face": "(0 0 1)", "terminations": ["half a plane of As, with ZnSi at 1.32 Å beneath it as cut", "half a plane of As, with CdSi at 1.43 Å beneath it as cut"]}, "method": {"name": "r²SCAN on a slab, with HSE06 for the band edges that are marked so", "program": "dft", "known_error": "In our tests on ten faces, ionisation energies were on average 0.4 eV off in HSE06 and 0.8 in r²SCAN, and up to 1.1 and 1.7 too low (MgO), and seven faces' affinities 0.3 and 0.4 eV off on average, and up to 0.9 and 1.2; the surface energy is untested."}, "notes": ["The band edges are the crystal's own, and leave out the face's states in the gap, which either side may hold.", "The cut leaves half of one plane on each side, and a face that ends in a whole plane can have very different values.", "The cut breaks 6.0 Si–As (2.36 to 2.37 Å), 3.0 Cd–As (2.61 Å) and 3.0 Zn–As (2.48 Å) bonds per nm², for the two new faces together.", "The slab's two sides differ, so its energy and stress are their means, and any pair of numbers is in the order of the terminations.", "The slab is bare and stoichiometric. A learned potential (PET-OMat) chose its cut and starting positions, from which r²SCAN relaxed it, with its middle held. A reconstruction may have been missed.", "The remaining notes are on the crystal's structure and ground state.", "The gap in r²SCAN is typically 20 to 30% too narrow, by our tests."], "caution": "Some of these results are doubtful; see the notes after them.", "values": {"mean_surface_energy_J_per_m2": 0.93, "ionisation_energy_eV": [5.49, 5.38], "electron_affinity_eV": [4.19, 4.08], "ionisation_energy_hse06_eV": [5.69, 5.58], "electron_affinity_hse06_eV": [4.0, 3.89], "empty_surface_states_below_conduction_bottom_eV": 0.45, "mean_tensile_surface_stress_averaged_over_directions_N_per_m": 1.2, "outer_atoms_move_out_from_slab_middle_A": [{"As": 0.12}, {"As": 0.16}]}, "structure": {"cell": {"a": 5.754, "c": 10.965}, "sites": [["Cd", "2a", 0, 0, 0], ["Zn", "2c", 0, 0.5, 0.25], ["Si", "2b", 0, 0, 0.5], ["Si", "2d", 0, 0.5, 0.75], ["As", "8g", 0.2232, 0.2391, 0.63]], "relaxed_in": "r²SCAN", "starting_structure": "a calculated one from the Open Quantum Materials Database", "slab": {"atoms": 64, "thickness_A": 21.9, "surface_cell": {"a": 5.75, "b": 11.51, "gamma": 90.0}}}, "ground_state": {"method": "r²SCAN", "program": "dft", "energy_above_hull_meV_per_atom": 12, "magnetic_order": "none"}, "notes_on_the_results": {"notes": ["Relaxing forms new As–As bonds of 2.54 Å.", "It moves Si atoms by up to 1.2 Å, so the values are of a face that has rearranged, and may no longer end as it was cut.", "Another cut of this face gives 0.93 J/m², as the mean of its two sides.", "Another cut of this face, which the learned potential puts about as low or lower, wasn't calculated to the end or failed a check."]}, "run_times": {"this_property": ["The learned potential PET-OMat, first guess at the structure, which DFT may not use (8 atoms): 8 s on 4 vCPUs (Intel Xeon).", "The learned potential PET-OMat, screening and relaxations of candidate slabs, 4 runs (at most 128 atoms): from 57 s (1 face) to 4.9 min (14 faces) on 16 vCPUs (AMD EPYC), summing to 9.0 min.", "r²SCAN single point, 20 runs: from 17 s (16 atoms, 105 k-points) to 2.6 min (64 atoms, 49 k-points, cell with vacuum) on 16 vCPUs (AMD EPYC), summing to 18 min.", "r²SCAN single point, 9 runs: from 10 s (8 atoms, 54 k-points) to 51 s (32 atoms, 8 k-points, cell with vacuum) on 4 vCPUs (AMD EPYC), summing to 3.8 min.", "r²SCAN relaxation in a fixed cell, 8 runs (cell with vacuum): from 23 s (32 atoms, 6 k-points, 5 steps) to 95 s (64 atoms, 8 k-points, 7 steps) on 16 vCPUs (AMD EPYC), summing to 6.8 min.", "r²SCAN single point with band energies, 4 runs (cell with vacuum): from 61 s (40 atoms, 9 k-points, bands at 20 k-points) to 3.1 min (64 atoms, 15 k-points, bands at 22 k-points) on 16 vCPUs (AMD EPYC), summing to 8.3 min.", "r²SCAN single point with band energies, 2 runs (8 atoms, bands at 1 k-point): 8 s (75 k-points) and 8 s (4×4×4 k-mesh) on 4 vCPUs (AMD EPYC).", "HSE06 single point with band energies (8 atoms, 75 k-points, bands at 4 k-points): 33 s on 16 vCPUs (AMD EPYC).", "HSE06 single point, 4 runs (cell with vacuum): from 27 s (24 atoms, 4 k-points) to 3.4 min (48 atoms, 6 k-points) on 16 vCPUs (AMD EPYC), summing to 8.7 min.", "Together these used 14 vCPU-hours.", "These runs were for 7 cuts of its faces together."]}}